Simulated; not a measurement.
{"formula": "NiPt2", "space_group": "C2/m", "property": "electric field gradients and quadrupole couplings", "method": {"name": "r²SCAN", "program": "our DFT code", "known_error": "These runs use our DFT code's usual PAW data, as the ground state did."}, "notes": ["The gradients are for atoms at rest. Vzz is the tensor's principal value of largest size. A coupling is the size of eQVzz/h, for the isotope's tabulated quadrupole moment Q (Stone, IAEA, INDC(NDS)-0833, 2021). A site's number counts its element's sites in the structure's order.", "Spin–orbit coupling is left out, which can move the gradients at and beside Pt. In our tests it moved some heavy elements' by next to nothing, and Bi's in Bi₂Se₃ by over half.", "The gradients are those of the magnetic state, whose order, uneven filling of the orbitals or slight distortion can give a site a gradient or an asymmetry that the structure's symmetry forbids. Where it makes a site's atoms differ, the largest is given. An NQR line leaves out the hyperfine field of that order, which would split it.", "The remaining notes are on the crystal's structure and ground state.", "r²SCAN can give a metal moments that are too large, or that the real one lacks, and can choose the wrong order."], "caution": "Some of these results are doubtful; see the notes after them.", "values": {"sites": {"Ni": {"Vzz_1e21_V_per_m2": 1.35, "asymmetry": 0.21, "isotope": "61Ni", "quadrupole_coupling_size_MHz": 5.3, "highest_NQR_line_MHz": 2.67}, "Pt1": {"Vzz_1e21_V_per_m2": 2.68, "asymmetry": 0.37, "Vzz_axis": "at 32° to its shortest bond (to Ni)"}, "Pt2": {"Vzz_1e21_V_per_m2": 4.68, "asymmetry": 0.12, "Vzz_axis": "at 33° to its shortest bond (to Ni)"}}}, "structure": {"cell": {"a": 9.029, "b": 2.742, "c": 7.485, "beta": 114.91}, "sites": [["Ni", "4i", 0.1736, 0, 0.0906], ["Pt", "4i", 0.169, 0, 0.5914], ["Pt", "4i", 0.4901, 0, 0.221]], "relaxed_in": "r²SCAN", "starting_structure": "a calculated one from the Alexandria database"}, "ground_state": {"method": "r²SCAN", "program": "our DFT code", "energy_above_hull_meV_per_atom": 30, "magnetic_order": "antiferromagnetic", "kind_of_order_is_decided_in_this_method": false}, "notes_on_the_results": {"notes": ["At Pt1, a coarser mesh of k-points changes the gradient by 10%.", "By Löwdin's projections in our DFT code, Pt1's d orbitals hold 8.99 electrons, and dxy + dx²−y² − (dxz + dyz)/2 − dz² is −0.06, with z along the axis of Vzz; Pt2's d orbitals hold 9.04 electrons, and dxy + dx²−y² − (dxz + dyz)/2 − dz² is −0.03, with z along the axis of Vzz. These counts move charge from anions to cations, so they compare only between sites with like neighbours, and to about 0.03 electron. A positive imbalance makes Vzz more positive, but uneven p orbitals, which aren't counted, often outweigh it.", "The gradient at Pt1 and Pt2 is what is left of large parts that cancel.", "The gradient at Ni is less sure than the known error says. In our repeats of gradients over 0.3 × 10²¹ V/m² that passed our other checks, our DFT code's and VASP's sizes differed by over a quarter at 17 of 48 sites of Ni, against 4% of the sites of most other elements.", "At Ni, a coarser mesh of k-points may change the gradient by up to a quarter, or by 0.04 × 10²¹ V/m² where it is small.", "We haven't compared a gradient at Pt1 and Pt2 with measurement, so the known error doesn't cover it.", "The remaining notes are on the crystal's structure and ground state.", "The crystal lies 30 meV per atom above another structure of this formula, one from Alexandria in space group I4/mmm.", "The magnetic order is undecided, since the lowest states are too close to rank with confidence."]}, "run_times": {"this_property": ["Our DFT code, r²SCAN single point with electric field gradients (12 atoms, 1,152 k-points, spin-polarised): 3.2 min on 16 vCPUs (Intel Xeon).", "Our DFT code, r²SCAN single point with electric field gradients on a coarser k-mesh as a check (12 atoms, 540 k-points, spin-polarised): 48 s on 16 vCPUs (Intel Xeon).", "Our DFT code, r²SCAN single point (12 atoms, 540 k-points, spin-polarised): 52 s on 16 vCPUs (AMD EPYC).", "Together these used 78 vCPU-minutes."]}}